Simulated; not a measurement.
{"conductor": "RuAl (CsCl type)", "space_group": "Pm-3m (221)", "shape": "a free-standing (100) film with both faces ending in Al", "atoms_in_the_bare_cut's_repeat": "Al3Ru2", "cover_on_the_upper_face": "N", "nominal_thickness_nm_at_r²SCAN's_lattice": 0.75, "series": ["The (100) films of RuAl (CsCl type) with both faces ending in Al, with N on the upper face", "Covers on the 0.75 nm (100) film of RuAl (CsCl type) with both faces ending in Al"], "about": "The ballistic conductance counts the channels that are open along the current, with the atoms at rest. It's the most that this perfect periodic structure could pass, with ideal contacts, and isn't a resistivity: a real line conducts far less once it's longer than a mean free path, and roughness can scatter its surface's states most.", "method": "Plane-wave PAW DFT in VASP, in r²SCAN, PBEsol and RPBE, at 450 eV, with the datasets N, Al and Ru_pv, about 13 Å of vacuum and no dipole correction. The structure is r²SCAN's, and in PBEsol and RPBE it's scaled evenly to that method's own bulk volume, without being relaxed again. The self-consistent run, which gives the work function, has a Gaussian smearing of 0.06 eV, and k-points that span 60 Å or more. In its fixed potential we took the bands and their slopes at 210 k-points in r²SCAN, on a mesh that is 2 times as fine near the Fermi level. Our own script then continued each level linearly across its cell of that mesh, found the chemical potential at 300 K, and averaged the number of open channels over the electrons' energies. The bulk's values are calculated likewise, along the same direction. The nominal thickness is that of a layer that holds the conductor's atoms at the bulk's mean volume for an atom. The adsorption energy is over the bare film and half of a molecule of N2, at 0 K and with no zero-point energy, so a negative one binds. 1 fΩ m² is 10⁻¹⁵ Ω m², and one quantum is 77.5 µS.", "structure_found_by": "It's a flat cut through the crystal. It keeps r²SCAN's bulk lattice along its plane, in the shortest repeat. PBEsol relaxed all its atoms, both as cut and from a shaken start with no symmetry. The shaken one ended no lower, to within 4 meV, so r²SCAN then relaxed the other. Longer repeats and other packings weren't searched, so it needn't be the lowest form, and a real film might reconstruct or break up. One N atom in each 2 of those repeats was then set on the upper face at 6 places in turn, and the whole film was shaken and relaxed in PBEsol. Those ended up to 0.21 eV apart, and r²SCAN relaxed the lowest, in any symmetry that it nearly had and that cost it no energy. It did the same for the next that was over 0.02 eV higher, and this is the lower of the two. Other coverages, other orders and starts beneath the face weren't tried. The cover has one atom in every 2 repeats of the bare film, or 5.6 per nm². It's perfectly ordered, so it changes the bands but scatters nothing. Its atoms lie 4.2 Å apart, in rows that are 4.2 Å apart and run at 45° to [010] and 0° to [011]. r²SCAN's relaxation has 0.1 eV of smearing, and k-points that span 40 Å or more. With those it also tried a start with parallel moments and one with mixed signs. No moment of 0.1 μB stayed that lowers the cell by 3 meV, so the final runs start with no spin.", "tests": "Our sums gave free electrons' exact conductance within 1% in one, two and three dimensions, but they can miscount at a node or a small gap, usually upwards, unless the mesh there is very fine. Several metals' bulk conductances are within about 1% of those that a second code, our DFT code, gave by another method, and CoSi's and CuAl2's within 3%. A finer mesh moved most tested bulks' by at most about 1%. In seven films, of Cu, Ru, Mo, NiAl, MoP, CoSi and NbAs, a cutoff of 600 eV, 5 Å more vacuum, denser k-points or a finer mesh for the bands moved r²SCAN's conductance by at most 1.1%, its excess energy by 0.4% and its work function by 0.03 eV (0.7%). ", "lab_check": "The conductance hasn't been checked against measurements. The work functions missed our check, on 24 clean faces of ten elements, in films of 1.5 nm or more, against Derry, Kern and Worth's recommended values (as arXiv:1902.07811 quotes them). On average r²SCAN's were 0.28 eV (5.9%) off, PBEsol's 0.20 eV (4.2%) and RPBE's 0.41 eV (8.7%), mostly too low, where our mark was 5%. Their changes between faces were 38 to 43% off, against a mark of 35%, though about 89% had the right sign.", "results": {"r²SCAN": {"ballistic_conductance_along": {"[010]": {"in_quanta_of_2e2_over_h_per_nm_of_width": 6.55, "per_area_of_the_cross_section_per_fOhm_m2": 0.68, "the_bulk's_per_fOhm_m2": 1.27, "over_the_bulk's": 0.537, "over_the_bare_film's": 1.36, "quanta_with_the_chemical_potential_shifted_by_eV": {"-0.2": 7.55, "-0.1": 6.99, "+0.1": 6.05, "+0.2": 5.54}, "conductivity_over_the_bulk's_if_all_states_had_one_lifetime": 0.539}, "[011]": {"in_quanta_of_2e2_over_h_per_nm_of_width": 6.96, "per_area_of_the_cross_section_per_fOhm_m2": 0.724, "the_bulk's_per_fOhm_m2": 1.36, "over_the_bulk's": 0.532, "over_the_bare_film's": 1.52, "quanta_with_the_chemical_potential_shifted_by_eV": {"-0.2": 8.06, "-0.1": 7.48, "+0.1": 6.24, "+0.2": 5.47}, "conductivity_over_the_bulk's_if_all_states_had_one_lifetime": 0.539}}, "density_of_states_at_the_chemical_potential_per_eV_and_atom_of_the_conductor": 0.393, "the_bulk's_density_of_states": 0.773, "mean_of_the_two_faces'_work_functions_eV": 3.83, "adsorption_energy_eV_per_atom": 0.13}, "PBEsol": {"lengths_scaled_by": 0.9978, "ballistic_conductance_along": {"[010]": {"in_quanta_of_2e2_over_h_per_nm_of_width": 6.72, "per_area_of_the_cross_section_per_fOhm_m2": 0.7, "the_bulk's_per_fOhm_m2": 1.28, "over_the_bulk's": 0.547, "over_the_bare_film's": 1.37, "quanta_with_the_chemical_potential_shifted_by_eV": {"-0.2": 8.02, "-0.1": 7.23, "+0.1": 6.22, "+0.2": 5.52}, "conductivity_over_the_bulk's_if_all_states_had_one_lifetime": 0.537}, "[011]": {"in_quanta_of_2e2_over_h_per_nm_of_width": 7.1, "per_area_of_the_cross_section_per_fOhm_m2": 0.74, "the_bulk's_per_fOhm_m2": 1.37, "over_the_bulk's": 0.54, "over_the_bare_film's": 1.53, "quanta_with_the_chemical_potential_shifted_by_eV": {"-0.2": 8.52, "-0.1": 7.69, "+0.1": 6.35, "+0.2": 5.39}, "conductivity_over_the_bulk's_if_all_states_had_one_lifetime": 0.537}}, "density_of_states_at_the_chemical_potential_per_eV_and_atom_of_the_conductor": 0.421, "the_bulk's_density_of_states": 0.794, "mean_of_the_two_faces'_work_functions_eV": 3.86, "adsorption_energy_eV_per_atom": -0.07}, "RPBE": {"lengths_scaled_by": 1.0125, "ballistic_conductance_along": {"[010]": {"in_quanta_of_2e2_over_h_per_nm_of_width": 6.56, "per_area_of_the_cross_section_per_fOhm_m2": 0.673, "the_bulk's_per_fOhm_m2": 1.24, "over_the_bulk's": 0.543, "over_the_bare_film's": 1.38, "quanta_with_the_chemical_potential_shifted_by_eV": {"-0.2": 7.82, "-0.1": 7.04, "+0.1": 6.02, "+0.2": 5.29}, "conductivity_over_the_bulk's_if_all_states_had_one_lifetime": 0.539}, "[011]": {"in_quanta_of_2e2_over_h_per_nm_of_width": 6.93, "per_area_of_the_cross_section_per_fOhm_m2": 0.711, "the_bulk's_per_fOhm_m2": 1.33, "over_the_bulk's": 0.536, "over_the_bare_film's": 1.54, "quanta_with_the_chemical_potential_shifted_by_eV": {"-0.2": 8.32, "-0.1": 7.5, "+0.1": 6.12, "+0.2": 5.17}, "conductivity_over_the_bulk's_if_all_states_had_one_lifetime": 0.539}}, "density_of_states_at_the_chemical_potential_per_eV_and_atom_of_the_conductor": 0.442, "the_bulk's_density_of_states": 0.855, "mean_of_the_two_faces'_work_functions_eV": 3.73, "adsorption_energy_eV_per_atom": 0.5}}, "agreement_on_the_conductance_per_area": {"[010]": {"range_across_methods_as_percent_of_their_mean": 4, "it_is": "below the bulk's in every method"}, "[011]": {"range_across_methods_as_percent_of_their_mean": 4, "it_is": "below the bulk's in every method"}}, "inside_the_film": {"about": "In r²SCAN. The shares of the conductance along [010] weigh each state by its projections on the atoms' spheres, which favour d orbitals.", "layers": 5, "spacings_of_the_top_layers_in_the_bulk_and_here_A": [[1.492, 1.535], [1.492, 1.493], [1.492, 1.56]], "the_cover": {"atoms_per_nm2": 5.6, "height_over_the_conductor's_highest_atom_A": 0.56, "bonds_within_1.25_times_its_shortest_A": {"Ru": [2.17], "Al": [2.18, 2.18, 2.18, 2.18]}, "percent_of_the_conductance": 7.5}, "percent_of_the_conductance_by_layer_from_the_top": [["Al2", 2.6], ["Ru2", 56.6], ["Al2", 2.2], ["Ru2", 28.7], ["Al2", 2.4]]}, "structure_in_r²SCAN": {"repeat_A": [[2.983, 2.983, 0.0], [-2.983, 2.983, 0.0]], "currents'_directions": {"[010]": [1.0, 0.0, 0.0], "[011]": [0.707, 0.707, 0.0]}, "atoms_A": [["Al", 1.497, 1.585, 7.694], ["Ru", 2.989, 3.077, 8.868], ["Al", 1.497, 1.585, 10.469], ["Ru", 2.989, 3.077, 11.886], ["Al", 1.497, 1.585, 13.497], ["Al", 1.497, 4.568, 7.694], ["Ru", 2.989, 6.06, 8.95], ["Al", 1.497, 4.568, 10.469], ["Ru", 2.989, 6.06, 12.038], ["Al", 1.497, 4.568, 13.497], ["N", 0.006, 0.094, 14.06]]}, "notes_on_the_results": {"doubts": ["In r²SCAN the cover is unstable to its molecules at this coverage."]}, "run_times": ["r²SCAN relaxation of a bulk crystal, in VASP, 3 runs (1 to 2 atoms): 12 to 28 s each on 16 vCPUs (AMD EPYC).", "r²SCAN bands of a bulk crystal, in VASP (2 atoms): 431 s on 16 vCPUs (Intel Xeon).", "PBEsol relaxation of a bulk crystal, in VASP, 4 runs (1 to 2 atoms): 6 to 12 s each on 16 vCPUs (AMD EPYC, Intel Xeon).", "PBEsol bands of a bulk crystal, in VASP (2 atoms): 132 s on 16 vCPUs (Intel Xeon).", "RPBE relaxation of a bulk crystal, in VASP, 4 runs (1 to 2 atoms): 6 to 16 s each on 16 vCPUs (AMD EPYC).", "RPBE bands of a bulk crystal, in VASP (2 atoms): 176 s on 16 vCPUs (Intel Xeon).", "PBEsol relaxation of a film, in VASP, 10 runs (5 to 11 atoms): 33 to 939 s each on 16 vCPUs (AMD EPYC, Intel Xeon).", "r²SCAN relaxation of a film, in VASP, 3 runs (5 to 11 atoms): 105 to 437 s each on 16 vCPUs (AMD EPYC).", "r²SCAN single point of a film, in VASP, 7 runs (5 to 11 atoms): 89 to 625 s each on 16 vCPUs (AMD EPYC, Intel Xeon).", "r²SCAN bands of a film, in VASP, 2 runs (5 to 11 atoms): 414 to 1,355 s each on 16 vCPUs (AMD EPYC, Intel Xeon).", "r²SCAN single point of a bulk crystal, in VASP, 2 runs (1 to 2 atoms): 20 to 62 s each on 16 vCPUs (AMD EPYC, Intel Xeon).", "PBEsol bands of a film, in VASP, 2 runs (5 to 11 atoms): 244 to 605 s each on 16 vCPUs (AMD EPYC, Intel Xeon).", "PBEsol single point of a bulk crystal, in VASP, 2 runs (1 to 2 atoms): 5 to 20 s each on 16 vCPUs (AMD EPYC).", "RPBE bands of a film, in VASP, 2 runs (5 to 11 atoms): 190 to 710 s each on 16 vCPUs (AMD EPYC).", "RPBE single point of a bulk crystal, in VASP, 2 runs (1 to 2 atoms): 37 to 64 s each on 16 vCPUs (AMD EPYC).", "PBEsol relaxation of a film, in VASP, which ended unfinished (11 atoms): 1,344 s on 16 vCPUs (AMD EPYC).", "r²SCAN relaxation of a molecule, in VASP, 2 runs (2 atoms): 21 to 35 s each on 16 vCPUs (AMD EPYC).", "r²SCAN single point of a molecule, in VASP (2 atoms): 20 s on 16 vCPUs (AMD EPYC).", "PBEsol single point of a film, in VASP (5 atoms): 39 s on 16 vCPUs (Intel Xeon).", "PBEsol relaxation of a molecule, in VASP, 2 runs (2 atoms): 8 to 25 s each on 16 vCPUs (AMD EPYC, Intel Xeon).", "PBEsol single point of a molecule, in VASP (2 atoms): 11 s on 16 vCPUs (AMD EPYC).", "RPBE single point of a film, in VASP (5 atoms): 58 s on 16 vCPUs (AMD EPYC).", "RPBE relaxation of a molecule, in VASP, 2 runs (2 atoms): 7 to 18 s each on 16 vCPUs (AMD EPYC, Intel Xeon).", "RPBE single point of a molecule, in VASP (2 atoms): 19 s on 16 vCPUs (AMD EPYC)."]}